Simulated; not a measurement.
{"formula": "K2ReBr5Cl", "space_group": "I4mm", "property": "effective masses", "method": {"name": "r²SCAN+rVV10 without spin–orbit coupling or phonons, as the bare bands' conductivity masses, averaged over each edge's carriers at 300 K", "program": "The DFT code and BoltzTraP2 26.3.1", "known_error": "We have no test on magnets, whose masses depend strongly on the functional."}, "notes": ["A carrier's mass is the harmonic mean over directions.", "The distance to the next band is the least at one k-point, among the states within 0.1 eV of the edge.", "The masses are averaged over magnetic domains.", "Spin–orbit coupling on its heavy atoms can change the masses markedly.", "The moments are held in their order, which a real crystal may have lost at 300 K. Another order, even of nearly the same energy, can halve or double a heavy mass.", "The remaining notes are on the crystal's structure and ground state.", "Without a U, the gap in r²SCAN+rVV10 of a compound with moments on an open d shell can be several times too narrow.", "With spin–orbit coupling a gap in r²SCAN+rVV10 is usually too narrow, so it needn't be nearer the real one than the gap without.", "The magnetic orders were compared without spin–orbit coupling, which is strong on Re, and can change which is lowest.", "r²SCAN+rVV10 can choose the wrong magnetic order, or give one to a crystal that really has none."], "structure": {"cell": {"a": 7.276, "c": 10.074}, "sites": [["K", "4b", 0, 0.5, 0], ["Re", "2a", 0, 0, 0.2484], ["Br", "2a", 0, 0, 0.4968], ["Br", "8c", 0.2443, 0.2443, 0.2499], ["Cl", "2a", 0, 0, 0.0139]], "relaxed_in": "r²SCAN+rVV10", "starting_structure": "a calculated one from the Alexandria database"}, "values": {"electron_mass_mₑ": 1.5, "electron_masses_by_direction_mₑ": {"in the ab plane": 1.9, "along c": 1.0}, "electron_density_of_states_mass_mₑ": 2.4, "effective_density_of_conduction_states_at_300_K_per_cm3": 9.6e+19, "distance_to_the_next_conduction_band_of_its_spin_eV": 0.12, "hole_mass_mₑ": 1.7, "hole_masses_by_direction_mₑ": {"in the ab plane": 2.3, "along c": 1.2}, "hole_density_of_states_mass_mₑ": 2.8, "effective_density_of_valence_states_at_300_K_per_cm3": 1.2e+20, "distance_to_the_next_valence_band_of_its_spin_eV": 0.2}, "ground_state": {"method": "r²SCAN+rVV10", "program": "dft", "energy_above_hull_meV_per_atom": 6, "magnetic_order": "antiferromagnetic"}, "notes_on_the_results": {"notes": ["The magnetic cell is twice as large as the crystal's primitive cell. That folds the bands, so the next band can be the same one, brought from another wavevector."]}, "run_times": {"this_property": ["r²SCAN+rVV10 single point with band energies, 6 runs (18 atoms, 72 k-points, spin-polarised): from 14 s (bands at 1 k-point) to 3.3 min (bands at 320 k-points) on 16 vCPUs, summing to 9.0 min.", "BoltzTraP2, band interpolation and Boltzmann transport (18 atoms, 12 bands, 404 irreducible k-points): 4 s on 4 vCPUs (AMD EPYC).", "Together these used 2.4 vCPU-hours."]}}